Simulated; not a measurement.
{"formula": "YSc3Al8", "space_group": "R3m", "property": "plasma frequency and Fermi velocity", "method": {"name": "r²SCAN", "program": "The DFT code and BoltzTraP2 26.3.1", "known_error": "In our tests on 28 metals, its plasma frequencies missed the measured ones by 13% in the median and were mostly too high, most of all in the magnets Fe and FeSn, at 1.7 and 2.6 times the measured."}, "notes": ["BoltzTraP2 interpolated the bands from 1794 irreducible k-points. The sums over the Fermi surface are at 300 K, without spin–orbit coupling. The plasma frequency is Drude's, unscreened. All electrons are taken to have one mean free path λ, which isn't calculated. Correlations that make electrons heavier are left out."], "structure": {"cell": {"a": 5.397, "c": 26.476}, "sites": [["Y", "3a", 0, 0, 0], ["Sc", "3a", 0, 0, 0.126], ["Sc", "3a", 0, 0, 0.5003], ["Sc", "3a", 0, 0, 0.6236], ["Al", "3a", 0, 0, 0.3123], ["Al", "3a", 0, 0, 0.8128], ["Al", "9b", 0.1663, 0.8337, 0.3973], ["Al", "9b", 0.1673, 0.8327, 0.8947]], "relaxed_in": "r²SCAN", "starting_structure": "a calculated one from the Alexandria database"}, "values": {"plasma_frequency_eV": 3.71, "rms_fermi_velocity_1e5_m_per_s": 4.16, "resistivity_times_mean_free_path_1e-16_ohm_m2": 16.0, "lowest_plasma_frequency_eV": 3.59, "highest_plasma_frequency_eV": 3.76, "resistivity_times_mean_free_path_along_best_axis_1e-16_ohm_m2": 15.5, "resistivity_times_mean_free_path_along_worst_axis_1e-16_ohm_m2": 17.1}, "ground_state": {"method": "r²SCAN", "program": "dft", "energy_above_hull_meV_per_atom": 7, "magnetic_order": "none"}, "notes_on_the_results": {"notes": ["The plasma frequency is 3.76 eV in the ab plane and 3.59 along c, with a root mean square of 3.71. On their own k-mesh, these sums have 0.56 states per eV and atom at the Fermi level.", "The resistivity times λ is 15.5 × 10⁻¹⁶ Ω m² in the ab plane and 17.1 along c, with a harmonic mean of 16.0."]}, "run_times": {"this_property": ["r²SCAN single point with band energies (12 atoms, 242 k-points, bands at 48 k-points): 17 s on 4 vCPUs (AMD EPYC).", "r²SCAN single point with band energies, 8 runs (12 atoms, 242 k-points): from 8 s (bands at 98 k-points) to 55 s (bands at 1,794 k-points) on 16 vCPUs (AMD EPYC), summing to 3.5 min.", "BoltzTraP2, band interpolation and Boltzmann transport, 5 runs (12 atoms, 7 bands): from 5 s (48 irreducible k-points) to 30 s (1,794 irreducible k-points) on 4 vCPUs (AMD EPYC), summing to 52 s.", "Together these used 60 vCPU-minutes."]}}